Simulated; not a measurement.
{"formula": "Nb2MoRh9", "space_group": "P4/mmm", "property": "orbital make-up of the electronic states", "method": {"name": "r²SCAN, with Löwdin's projections of the states", "program": "our DFT code", "known_error": "In our tests on 61 crystals, our DFT code and VASP agreed within 0.05 eV on a centre and 1 point on a share nine times in ten, but another choice of orbitals often changes a share by 10 to 60% of itself, and typically moves a centre by 0.1 eV, or by 0.3 for an early metal's d and 0.7 for a metal's p."}, "notes": ["Our DFT code projects the states on free atoms' orbitals, made orthogonal by Löwdin's method, and our own script averages over energy, so counts and shares are approximate.", "A shell's centre is the mean energy of the middle 80% of its filled states, over all its element's atoms, and its marks are the means around their 10% and 90% points. Its count includes its share of the bonds, so a formally empty shell has one too.", "Energies are from the Fermi level, and states are counted down to −12 eV, or −17 for Nb 4d and Mo 4d. A shell may have gaps between its marks, so its centre is a mean and needn't be a level. Weight in a distant band can pull a mark far out, and the centre too.", "Densities of states are of both spins, and are converged to about 5%, except beside narrow peaks and in dips. Those at the Fermi level are averaged over about 0.1 eV, so beside a steep edge they take in its tail.", "The rest of the states lies in shells that aren't named, such as most elements' outer s, or in no orbital, as between the atoms. Most metals' empty p shells aren't projected on, so their neighbours' counts and shares take in part of that weight."], "values": {"filled_shells": {"Nb 4d": {"electrons_per_atom": 4.0, "centre_eV": -3.39, "lower_mark_eV": -5.6, "upper_mark_eV": -1.0}, "Mo 4d": {"electrons_per_atom": 5.0, "centre_eV": -3.5, "lower_mark_eV": -5.7, "upper_mark_eV": -1.0}, "Rh 4d": {"electrons_per_atom": 8.2, "centre_eV": -3.2, "lower_mark_eV": -5.4, "upper_mark_eV": -1.1}}, "states_at_the_fermi_level_per_eV_per_atom": 0.54, "mean_states_per_eV_per_atom_in_ranges_from_the_fermi_level": {"−1.5 to 0 eV": 0.89, "−0.3 to 0 eV": 0.5, "0 to 0.3 eV": 0.71, "0 to 1.5 eV": 0.94}, "shares_at_the_fermi_level_percent": {"Rh 4d": 77, "Nb 4d": 8, "Mo 4d": 8, "the rest": 7}, "states_at_the_fermi_level_per_eV_per_atom_of_its_element": {"Nb 4d": 0.27, "Mo 4d": 0.52, "Rh 4d": 0.55}}, "structure": {"cell": {"a": 3.854, "c": 11.571}, "sites": [["Nb", "2g", 0, 0, 0.3342], ["Mo", "1a", 0, 0, 0], ["Rh", "1c", 0.5, 0.5, 0], ["Rh", "2e", 0, 0.5, 0.5], ["Rh", "2h", 0.5, 0.5, 0.3317], ["Rh", "4i", 0, 0.5, 0.1625]], "relaxed_in": "r²SCAN", "starting_structure": "a calculated one from the Alexandria database"}, "ground_state": {"method": "r²SCAN", "program": "our DFT code", "energy_above_hull_meV_per_atom": 21, "magnetic_order": "none"}, "notes_on_the_results": {"notes": ["Within 1.5 eV of the Fermi level the density of states, per eV and atom and averaged over about 0.1 eV, is highest (1.40) at +0.90 eV. Within 1.5 eV of the Fermi level it is lowest (0.49) at −0.10 eV."]}, "run_times": {"this_property": ["Our DFT code, r²SCAN single point with density of states (12 atoms, 243 k-points, 1,734-point k-mesh for the density of states): 15 s on 16 vCPUs (AMD EPYC)."]}}